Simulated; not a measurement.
{"formula": "SnGeTe2", "space_group": "R3m", "property": "point defect", "of": {"defect": "Te vacancy", "site": ["Te", "3a", 0, 0, 0.7841]}, "method": {"name": "r²SCAN+rVV10 supercell at one k-point, searched from several starting structures in PBEsol, corrected for its size, and set against HSE06's band edges", "program": "VASP 6.6.1, with our DFT code for the band edges and the permittivity, and pydefect 0.10.1 for the correction", "known_error": "Seven anion vacancies' levels were 0.6 eV from measured ones on average; formation energies were 0.5 eV off for Schottky and Frenkel pairs, nearly all in halides, and a like calculation of neutral oxygen vacancies was 0.8 eV off."}, "notes": ["The remaining notes are on the crystal's structure and ground state.", "With spin–orbit coupling a gap in r²SCAN+rVV10 is usually too narrow, so it needn't be nearer the real one than the gap without."], "caution": "Some of these results are doubtful; see the notes after them.", "structure": {"cell": {"a": 4.184, "c": 24.708}, "sites": [["Sn", "3a", 0, 0, 0], ["Ge", "3a", 0, 0, 0.1752], ["Te", "3a", 0, 0, 0.5974], ["Te", "3a", 0, 0, 0.7841]], "relaxed_in": "r²SCAN+rVV10", "starting_structure": "a calculated one from the Alexandria database"}, "values": {"host_band_gap_eV": 0.28, "stable_charges": [1, 0], "further_charges_may_be_stable": true, "transition_levels": [{"charges": "+1/0", "above_valence_band_eV": 0.05, "below_conduction_band_eV": 0.23}], "formation_energy_with_fermi_level_at_valence_band_top_eV": {"+2": 2.04, "+1": 1.84, "0": 1.89}, "formation_energy_with_fermi_level_in_mid_gap_eV": 1.89, "growth_for_these_energies": {"favours_the_defect": "most", "chemical_potentials_from_elements_at_0_K_eV": {"Te": -0.14}, "in_equilibrium_with": ["the phases into which the crystal would decompose, in its place", "elemental Ge", "solid SnTe from the Materials Project"]}, "opposite_growth": {"chemical_potentials_from_elements_at_0_K_eV": {"Te": -0.1}, "in_equilibrium_with": ["the phases into which the crystal would decompose, in its place", "solid SnGeTe₃ from Alexandria"], "adds_to_formation_energy_eV": 0.04}, "unpaired_electrons": {"+1": 1, "0": 0}}, "ground_state": {"method": "r²SCAN+rVV10", "program": "our DFT code", "energy_above_hull_meV_per_atom": 63, "magnetic_order": "none"}, "notes_on_the_results": {"notes": ["Charges from +2 to 0 were calculated, in a supercell of 48 atoms whose images lie 12.0 Å apart. There, at one mean-value k-point, away from Γ, VASP relaxed eight defect structures with PBEsol, and then, with r²SCAN+rVV10, the best at each charge that the defect held. A relaxation stops, often at its first step in the second functional, once it is predicted to gain under 4 meV more in the first or 8 meV in the second, and that gain is counted. One that runs out of steps may have up to 50 meV left. The size correction (after Kumagai and Oba) uses a static permittivity of 23 to 30 by axis. Of two sites it is on the one that is lowest at a charge of +2, by 0.19 eV in PBEsol. Its other charges were started only there, and on another site its levels may differ.", "Aligned by the mean electrostatic potential, HSE06's valence-band top lies 0.06 eV below r²SCAN+rVV10's, and its conduction-band bottom 0.09 eV above r²SCAN+rVV10's, whose gap is 0.13 eV with the supercell's settings. Spin–orbit coupling is left out, and may narrow that gap by up to a few tenths of an eV. Unless it is said below, a deep level stays put while those edges move, so its depth changes by that edge's shift.", "At a charge of +1, with one unpaired electron and 58% of the atoms' spin on one Sn and two Ge, its 3 nearest Ge (at first 2.81 Å away) move about 0.15 Å outwards. At a charge of 0, its 3 nearest Ge (at first 2.81 Å away) move about 0.15 Å outwards.", "These energies put the crystal 63 meV per atom above its competing phases of other formulas, so it is taken as level with them, which narrows the chemical potentials' range or fixes them.", "No run was made at a negative charge, since the search stops where PBEsol shows no level of the defect's own for more electrons, so such a state isn't ruled out.", "A separate search, for the crystal's doping limits, found this defect lower, with a formation energy at the valence-band top of 1.57 eV at a charge of −2, though perhaps on another site. So a stable charge or a level may be missing or wrong here.", "No growth is in equilibrium with so unstable a crystal. Its own atoms' chemical potentials are on average 0.06 eV higher than those that are used, and one element's may be several times that, which would shift the formation energies, but not the levels.", "At a charge of +2, where it isn't stable, the last carriers may be the band's own, which only so small a cell holds near the defect. The level (+1/0) lies inside r²SCAN's own valence band, and would leave the gap if it moved with that edge to HSE06's. The level (+1/0) lies so near the valence-band top that the charge +1 may not be stable.", "The remaining notes are on the crystal's structure and ground state.", "Another structure of this formula, one from Alexandria in space group R-3m, lies 27 meV per atom below the crystal.", "In r²SCAN+rVV10, a gap as narrow as this crystal's is often half the real one, or less."]}, "run_times": {"this_property": ["Our DFT code, r²SCAN single point, 2 runs (4 atoms): 3 s (100 k-points) and 6 s (392 k-points) on 4 vCPUs (AMD EPYC).", "Our DFT code, r²SCAN single point with band energies, 6 runs (4 atoms): from 4 s (242 k-points, bands at 9 k-points) to 9 s (242 k-points, bands at 151 k-points) on 4 vCPUs (AMD EPYC), summing to 40 s.", "Our DFT code, HSE06 single point with band energies (4 atoms, 196 k-points, bands at 7 k-points): 1.7 min on 16 vCPUs (AMD EPYC).", "Our DFT code, r²SCAN DFPT Γ-point phonons, permittivity and Born charges with their ground state (4 atoms, 242 k-points, 1,024-point k-mesh for the density and further k-points of its own for the field's response): 35 s on 16 vCPUs (AMD EPYC).", "pydefect, finite-size charge corrections, 7 runs: 2 s each on 4 vCPUs, summing to 14 s.", "Its runs, timed or not, include those on the perfect crystal, and any on an element, but not those behind its hull of competing phases."]}}